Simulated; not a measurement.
{"formula": "SrAg4In8", "space_group": "I4/mmm", "property": "orbital make-up of the electronic states", "method": {"name": "r²SCAN, with Löwdin's projections of the states", "program": "our DFT code", "known_error": "In our tests on 61 crystals, our DFT code and VASP agreed within 0.05 eV on a centre and 1 point on a share nine times in ten, but another choice of orbitals often changes a share by 10 to 60% of itself, and typically moves a centre by 0.1 eV, or by 0.3 for an early metal's d and 0.7 for a metal's p."}, "notes": ["Our DFT code projects the states on free atoms' orbitals, made orthogonal by Löwdin's method, and our own script averages over energy, so counts and shares are approximate.", "A shell's centre is the mean energy of the middle 80% of its filled states, over all its element's atoms, and its marks are the means around their 10% and 90% points. Its count includes its share of the bonds, so a formally empty shell has one too.", "Energies are from the Fermi level, and states are counted down to −12 eV, or −17 for In 5s and In 5p. A shell may have gaps between its marks, so its centre is a mean and needn't be a level. Weight in a distant band can pull a mark far out, and the centre too.", "Densities of states are of both spins, and are converged to about 5%, except beside narrow peaks and in dips. Those at the Fermi level are averaged over about 0.1 eV, so beside a steep edge they take in its tail.", "The rest of the states lies in shells that aren't named, such as most elements' outer s, or in no orbital, as between the atoms. Most metals' empty p shells aren't projected on, so their neighbours' counts and shares take in part of that weight.", "The empty d shell of Sr is projected on for the shares, and not for the counts.", "The d shell of Sr is wide enough to take in part of the neighbours' states, so its weight at the Fermi level can be too high.", "These states are calculated without spin–orbit coupling, which would split In 5p."], "structure": {"cell": {"a": 10.077, "c": 5.898}, "sites": [["Sr", "2a", 0, 0, 0], ["Ag", "8f", 0.25, 0.25, 0.25], ["In", "8i", 0.3473, 0, 0], ["In", "8j", 0.2826, 0.5, 0]], "relaxed_in": "r²SCAN", "starting_structure": "a calculated one from the Alexandria database"}, "values": {"filled_shells": {"Ag 4d": {"electrons_per_atom": 9.8, "centre_eV": -5.43, "lower_mark_eV": -6.3, "upper_mark_eV": -4.4}, "In 5s": {"electrons_per_atom": 1.2, "centre_eV": -5.46, "lower_mark_eV": -8.8, "upper_mark_eV": -1.2}, "In 5p": {"electrons_per_atom": 2.2, "centre_eV": -3.45, "lower_mark_eV": -7.5, "upper_mark_eV": -0.7}}, "states_at_the_fermi_level_per_eV_per_atom": 0.3, "mean_states_per_eV_per_atom_in_ranges_from_the_fermi_level": {"−1.5 to 0 eV": 0.33, "−0.3 to 0 eV": 0.32, "0 to 0.3 eV": 0.32, "0 to 1.5 eV": 0.36}, "shares_at_the_fermi_level_percent": {"In 5p": 54, "In 5s": 23, "Sr 4d": 8, "Ag 4d": 5, "the rest": 10}, "states_at_the_fermi_level_per_eV_per_atom_of_its_element": {"Sr 4d": 0.3, "Ag 4d": 0.048, "In 5s": 0.11, "In 5p": 0.26}}, "ground_state": {"method": "r²SCAN", "program": "our DFT code", "energy_above_hull_meV_per_atom": 28, "magnetic_order": "none"}, "notes_on_the_results": {"notes": ["Within 1.5 eV of the Fermi level the density of states, per eV and atom and averaged over about 0.1 eV, is highest (0.45) at the upper end of that range. Within 1.5 eV of the Fermi level it is lowest (0.29) at −0.35 eV."]}, "run_times": {"this_property": ["Our DFT code, r²SCAN single point with density of states, 2 runs (13 atoms, 7×7×7 k-mesh, 13×13×13 k-mesh for the density of states): 40 to 43 s each on 16 vCPUs (AMD EPYC).", "Of these, the runs added for the analysis of the shells (methods run: r²SCAN) used 11 vCPU-minutes.", "Of these, the runs added for the analysis of the Fermi level (methods run: r²SCAN) used 11 vCPU-minutes.", "A calculation may also rest on runs that weren't added for it."]}}